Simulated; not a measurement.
{"series": "Ions by the loss of CO from Ru(CO)L (L neutral), in the gas", "what_changes": "the ligand L", "about": "These values are gathered from the members' own records, and the series may have further members that aren't given here. A pair of members is compared in the methods that have both. The methods disagree on it if two put it in opposite orders, each by more than any stated margin, and it's otherwise too close to tell if one is within that margin. Signs are counted likewise. A percentage is null where the mean size is within the margin. Agreement between methods doesn't show that they're right.", "quantities": [{"quantity": "the threshold at 0 K of dissociative ionisation, in eV", "methods_and_checks": ["A threshold is the least energy that an electron has to bring for the parts at rest, with no barrier or resonance calculated, and a negative one means that the step gives out energy. Single points in PySCF, in a triple-zeta basis with diffuse functions (quadruple zeta for CCSD(T)), on ωB97X-D3(BJ) structures, with a shared spin–orbit shift and, unless the value is vertical, zero-point energy. A member may never have been made. Each ion has the lowest form that any start reached. Other isomers weren't searched for, and may lie lower. The check that follows covers only the members that are marked as within it. On 16 measured thresholds of dissociative ionisation (of halomethanes, three hydrides and three carbonyls), ωB97M-V is off by a mean of 0.25 eV (2.1%), which passes the limit of 3% that was set beforehand, as do its trends."], "members": [{"member": "e⁻ + Ru(cod)(CO) → Ru(cod)⁺ + CO + 2 e⁻ (L = cod, 1,5-cyclooctadiene)", "note": "ωB97M-V lies 0.32 eV outside the other functionals' range for this value, so the main value is unsure. In smaller compounds of transition metals where it did so, CCSD(T) usually lay towards the others.", "ωB97M-V": 7.58, "PBE0-D3(BJ)": 7.9, "r²SCAN-D4": 8.14, "B2GP-PLYP-D3(BJ)": 8.26}, {"member": "e⁻ + Ru(chd)(CO) → Ru(chd)⁺ + CO + 2 e⁻ (L = chd, 1,3-cyclohexadiene)", "note": "ωB97M-V lies 0.33 eV outside the other functionals' range for this value, so the main value is unsure. In smaller compounds of transition metals where it did so, CCSD(T) usually lay towards the others.", "ωB97M-V": 8.17, "PBE0-D3(BJ)": 8.5, "r²SCAN-D4": 8.73, "B2GP-PLYP-D3(BJ)": 8.73}, {"member": "e⁻ + Ru(C4H6)(CO) → Ru(C4H6)⁺ + CO + 2 e⁻ (L = C4H6, butadiene)", "ωB97M-V": 8.38, "PBE0-D3(BJ)": 8.73, "r²SCAN-D4": 8.96, "B2GP-PLYP-D3(BJ)": 8.88, "CCSD(T)": 8.69}, {"member": "e⁻ + Ru(dmbd)(CO) → Ru(dmbd)⁺ + CO + 2 e⁻ (L = dmbd, 2,3-dimethylbutadiene)", "note": "ωB97M-V lies 0.33 eV outside the other functionals' range for this value, so the main value is unsure. In smaller compounds of transition metals where it did so, CCSD(T) usually lay towards the others.", "ωB97M-V": 8.09, "PBE0-D3(BJ)": 8.42, "r²SCAN-D4": 8.63, "B2GP-PLYP-D3(BJ)": 8.6}, {"member": "e⁻ + Ru(C2H4)(CO) → Ru(C2H4)⁺ + CO + 2 e⁻ (L = C2H4, ethylene)", "note": "ωB97M-V is 0.54 eV from CCSD(T) for this value, so the main value is unsure. CCSD(T) is unsure, since its triples move it by 0.85 eV for this value. Its own record has more doubts.", "ωB97M-V": 8.38, "PBE0-D3(BJ)": 8.84, "r²SCAN-D4": 9.23, "B2GP-PLYP-D3(BJ)": 9.15, "CCSD(T)": 8.92}, {"member": "e⁻ + Ru(CO)2 → Ru(CO)⁺ + CO + 2 e⁻ (L = CO, carbonyl)", "note": "ωB97M-V is 0.51 eV from CCSD(T) for this value, so the main value is unsure. CCSD(T) is unsure, since its triples move it by 0.88 eV for this value.", "ωB97M-V": 8.92, "PBE0-D3(BJ)": 9.44, "r²SCAN-D4": 9.86, "B2GP-PLYP-D3(BJ)": 9.77, "CCSD(T)": 9.43}, {"member": "e⁻ + Ru(CO)(N2) → Ru(N2)⁺ + CO + 2 e⁻ (L = N2, dinitrogen)", "note": "CCSD(T) is unsure, since its triples move it by 0.63 eV for this value.", "ωB97M-V": 8.89, "PBE0-D3(BJ)": 9.53, "r²SCAN-D4": 10.01, "B2GP-PLYP-D3(BJ)": 9.48, "CCSD(T)": 9.21}, {"member": "e⁻ + Ru(CO)(CNMe) → Ru(CNMe)⁺ + CO + 2 e⁻ (L = CNMe, methyl isocyanide)", "note": "The methods disagree on the spin of Ru(CO)(CNMe): the triplet is lower in ωB97M-V, by up to 0.08 eV. The relaxed Ru(CO)(CNMe) is taken as the singlet in every method. ωB97M-V is 0.62 eV from CCSD(T) for this value, so the main value is unsure. Its own record has more doubts.", "ωB97M-V": 7.77, "PBE0-D3(BJ)": 8.33, "r²SCAN-D4": 8.82, "B2GP-PLYP-D3(BJ)": 8.71, "CCSD(T)": 8.38}, {"member": "e⁻ + Ru(CO)(PH3) → Ru(PH3)⁺ + CO + 2 e⁻ (L = PH3, phosphine)", "note": "The methods disagree on the spin of Ru(CO)(PH3): the singlet is lower in r²SCAN-D4 and B2GP-PLYP-D3(BJ), by up to 0.29 eV. The relaxed Ru(CO)(PH3) is taken as the triplet in every method.", "ωB97M-V": 8.12, "PBE0-D3(BJ)": 8.53, "r²SCAN-D4": 8.85, "B2GP-PLYP-D3(BJ)": 8.57, "CCSD(T)": 8.35}, {"member": "e⁻ + Ru(CO)(PMe3) → Ru(PMe3)⁺ + CO + 2 e⁻ (L = PMe3, trimethylphosphine)", "note": "ωB97M-V is 0.62 eV from CCSD(T) for this value, so the main value is unsure. CCSD(T) is unsure, since its triples move it by 0.94 eV for this value. Its own record has more doubts.", "ωB97M-V": 7.5, "PBE0-D3(BJ)": 7.89, "r²SCAN-D4": 8.3, "B2GP-PLYP-D3(BJ)": 8.41, "CCSD(T)": 8.12}, {"member": "e⁻ + Ru(CO)(NH3) → Ru(NH3)⁺ + CO + 2 e⁻ (L = NH3, ammine)", "note": "ωB97M-V is 0.39 eV from CCSD(T) for this value, so the main value is unsure. CCSD(T) is unsure, since its triples move it by 0.62 eV for this value.", "ωB97M-V": 8.07, "PBE0-D3(BJ)": 8.6, "r²SCAN-D4": 9.02, "B2GP-PLYP-D3(BJ)": 8.65, "CCSD(T)": 8.46}, {"member": "e⁻ + Ru(CO)(tBu-dad) → Ru(tBu-dad)⁺ + CO + 2 e⁻ (L = tBu-dad, 1,4-di-tert-butyl-1,4-diazabutadiene)", "note": "ωB97M-V lies 0.45 eV outside the other functionals' range for this value, so the main value is unsure. In smaller compounds of transition metals where it did so, CCSD(T) usually lay towards the others. The triplet of Ru(CO)(tBu-dad) lies too close to its singlet to be sure of its spin. Its own record has more doubts.", "ωB97M-V": 7.23, "PBE0-D3(BJ)": 7.68, "r²SCAN-D4": 7.98, "B2GP-PLYP-D3(BJ)": 8.16}], "agreement": {"margin": 0.05, "all methods": {"on_each_member's_sign": {"agree": 12, "disagree": 0}, "on_each_pair's_order": {"agree": 53, "disagree": 9, "too_close_to_tell": 4}}, "PBE0-D3(BJ) against ωB97M-V": {"on_each_member's_sign": {"agree": 12, "disagree": 0}, "on_each_pair's_order": {"agree": 58, "disagree": 1, "too_close_to_tell": 7}, "mean_difference": 0.441, "mean_absolute_difference_as_percent_of_the_mean_size": 5.4, "mean_absolute_difference_in_changes_between_members_as_percent_of_their_mean_size": 20.2}, "r²SCAN-D4 against ωB97M-V": {"on_each_member's_sign": {"agree": 12, "disagree": 0}, "on_each_pair's_order": {"agree": 54, "disagree": 5, "too_close_to_tell": 7}, "mean_difference": 0.786, "mean_absolute_difference_as_percent_of_the_mean_size": 9.7, "mean_absolute_difference_in_changes_between_members_as_percent_of_their_mean_size": 39.2}, "B2GP-PLYP-D3(BJ) against ωB97M-V": {"on_each_member's_sign": {"agree": 12, "disagree": 0}, "on_each_pair's_order": {"agree": 55, "disagree": 4, "too_close_to_tell": 7}, "mean_difference": 0.689, "mean_absolute_difference_as_percent_of_the_mean_size": 8.5, "mean_absolute_difference_in_changes_between_members_as_percent_of_their_mean_size": 35.4}, "CCSD(T) against ωB97M-V": {"on_each_member's_sign": {"agree": 8, "disagree": 0}, "on_each_pair's_order": {"agree": 24, "disagree": 0, "too_close_to_tell": 4}, "mean_difference": 0.441, "mean_absolute_difference_as_percent_of_the_mean_size": 5.3, "mean_absolute_difference_in_changes_between_members_as_percent_of_their_mean_size": 29.9}}}, {"quantity": "the threshold at 0 K of dissociative attachment, with the electron on what remains, in eV"}]}